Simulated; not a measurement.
{"material": "amorphous SiO₂/largely crystalline HfO₂ with an oxide layer of Pa, at 3.6×10¹⁴ cations/cm²", "family": "thinner and thicker dipole layers between amorphous silica and largely crystalline hafnia", "design": {"dopant": "Pa", "codopant": null, "share": 50, "cations": 4}, "added_cations_1e14_per_cm2": {"Pa": 3.63}, "method": "Learned potentials made this structure. NEP89 quenched the two films, and PET-MAD relaxed them, and then, with every mass set to 25 u, melted the middle of the stack at 5000 K, held it at 3200 K for 4.5 ps, cooled it to 1400 K in 9 ps and then to 100 K, and relaxed it. r²SCAN at 500 eV (PAW, Γ point, dipole correction) then relaxed it for up to 12 steps, towards 0.12 eV/Å. Atoms tagged 0 stayed where the potentials put them, and those tagged 2 moved as one body. The undoped stacks' and crystalline oxides' values were calculated beforehand in the DFT code, with the same PAW files. A threshold shift is the vacuum step of a blank, which is the same stack with a layer of HfO₂, less this stack's. The blank's layer has as many cations as this one. What HSE06 adds to the blank is taken from a blank with eight. No cell was tested for whether bonds still join the silica to the hafnia.", "check_against_measurements": "At this dose the method failed its check. With La, Al and Y, mean shifts from the blank were 0.165 V off, where predicting no shift gives 0.166, though the three came out in the measured order. From the stack with no layer, which wasn't the check's zero, they were 0.05 V off. The measured values were interpolated or scaled from other doses, and the other elements and quantities are unchecked at this one. No measured shift was compared for Pa.", "limits": "There is no silicon channel, gate metal or fixed charge, and the layer was put at the interface by hand. The potentials have no explicit long-range electrostatics. PET-MAD's energies favour large dipoles more than r²SCAN's do, so it probably exaggerates differences between layers. The slab's free faces can set its gap. The melt's height is fixed by an assumed volume for each oxide, which the added thickness mostly repeats.", "note": "This is one small glass. Its step scatters from glass to glass by 0.6 to 1.2 V, depending on the layer, so only the mean of many is a prediction. A state's shares are as the DFT code divides it among the atoms, and another division would give other shares.", "zero_of_the_shifts": "The blank only adds HfO₂ to HfO₂, which should shift nothing, yet its vacuum step lies 0.21 ± 0.05 V from that of the stack with no layer, for an unknown cause. So the zero of these shifts is unsure by about that much, and those from the blank were mostly more negative than the measured ones.", "threshold_shift_of_all_cells_V": {"mean": -0.233, "standard_error": 0.067, "cells": 126, "mean_from_the_stack_with_no_layer": -0.027}, "r2SCAN": {"vacuum_step_hafnia_less_silica_eV": -1.909, "slab_gap_eV": 3.139, "highest_filled_state_shares": {"O": 0.88, "Si": 0.0, "Hf": 0.04, "Pa": 0.08}, "lowest_empty_state_shares": {"O": 0.12, "Si": 0.0, "Hf": 0.0, "Pa": 0.88}, "threshold_shift_V": -0.462, "largest_force_left_eV_per_angstrom": 0.103, "dopants": {"Pa": {"effective_coordination_number": 5.14, "oxygen_bond_angstrom": 2.162, "share_of_its_oxygens_on_Si": 0.53, "share_of_its_oxygens_on_Hf": 0.53}}, "Si_O_Si_bridges": 40, "oxygens_on_one_Si": 16, "O_O_bonds": 0}, "structure_from_the_learned_potentials": {"cell_angstrom": [10.5, 10.5, 29.0], "elements": "O O Si O Si Si Si O O O O Si O O O O O O O Si O Si O Si O Si Si O O Si O Si O O O O O Si O O Si O Si Si O O Si O O O O Si Si O O O Si O Si O O O O O O O O Si O Si Si O O O O O Hf O O Hf Hf Hf O O Hf O O O O O Hf O O Hf Hf Hf Hf O O O O O Hf O Hf O O O Hf O O O O O O O Hf Hf Hf Hf Hf O Hf Hf O O O O O O Hf O O Hf O O O Hf O O Hf O O O O Pa O Pa Pa O O O O O Pa O O O", "tags": "10101110010010010110101010010010010000111011101000000100111001110110001011212111111121122221121212111121122121122222111111212111111121111221111111111111111111", "positions_angstrom": [[3.64, 1.18, 10.224], [4.858, 1.587, 7.902], [4.796, 6.618, 9.767], [4.294, 5.002, 6.98], [0.318, 3.705, 11.678], [1.851, 4.72, 16.27], [1.552, 9.982, 13.242], [9.667, 4.363, 6.385], [8.791, 8.791, 8.528], [1.701, 4.208, 11.024], [9.619, 6.216, 8.048], [8.195, 3.984, 7.006], [1.255, 8.485, 13.801], [8.882, 0.385, 5.434], [7.023, 5.058, 6.649], [9.583, 4.048, 10.746], [2.601, 3.229, 6.169], [3.655, 7.779, 14.827], [6.908, 3.534, 10.808], [2.325, 1.642, 6.27], [7.674, 8.45, 11.311], [7.65, 1.052, 6.279], [2.884, 10.162, 12.3], [9.894, 7.629, 8.784], [4.698, 1.638, 12.577], [5.708, 5.776, 7.237], [1.197, 8.036, 6.509], [6.192, 8.232, 13.44], [0.794, 8.129, 8.106], [0.125, 5.529, 6.954], [5.404, 9.971, 11.433], [8.999, 10.402, 8.534], [2.305, 1.253, 7.873], [5.563, 3.692, 17.522], [0.942, 1.291, 5.527], [7.701, 0.554, 7.831], [5.988, 5.991, 8.825], [3.509, 1.893, 8.78], [8.537, 1.129, 12.512], [5.273, 7.464, 11.04], [2.956, 5.05, 11.58], [0.524, 9.231, 5.656], [6.132, 8.585, 11.835], [4.123, 0.474, 11.626], [2.119, 5.355, 14.818], [8.339, 3.732, 8.602], [8.414, 1.044, 14.157], [3.242, 3.494, 8.789], [4.696, 9.592, 7.346], [5.389, 7.23, 6.576], [7.774, 2.646, 6.226], [4.857, 0.524, 6.644], [4.173, 8.086, 7.253], [7.964, 5.931, 10.534], [3.883, 7.493, 8.747], [3.593, 0.827, 5.661], [8.137, 4.343, 10.128], [9.973, 2.537, 18.476], [8.702, 7.175, 11.276], [1.544, 5.079, 7.614], [6.196, 0.616, 5.746], [0.348, 2.094, 11.688], [1.484, 1.111, 18.027], [10.026, 7.485, 10.375], [0.556, 6.672, 5.888], [9.328, 0.439, 10.059], [9.302, 7.012, 12.773], [10.387, 0.167, 6.014], [2.803, 8.039, 6.392], [2.924, 4.26, 7.384], [9.841, 0.825, 11.567], [10.269, 0.291, 7.624], [4.947, 2.746, 20.381], [8.457, 0.907, 20.725], [6.042, 4.481, 21.743], [6.075, 5.582, 12.844], [1.768, 6.227, 22.72], [2.49, 6.33, 20.888], [0.193, 4.501, 13.108], [1.343, 6.236, 19.135], [6.36, 5.427, 17.244], [0.839, 6.581, 13.596], [9.967, 10.038, 18.488], [8.428, 7.961, 20.697], [9.453, 0.978, 22.497], [3.824, 0.714, 18.806], [2.925, 4.524, 19.12], [6.041, 0.98, 21.75], [8.239, 2.728, 22.844], [3.097, 7.979, 22.681], [6.93, 6.233, 21.124], [1.754, 0.511, 14.516], [2.032, 6.097, 17.22], [1.768, 9.724, 22.723], [4.01, 7.95, 20.836], [6.931, 2.73, 21.125], [1.606, 2.981, 18.858], [8.237, 6.223, 22.84], [4.954, 6.244, 20.313], [7.324, 9.743, 19.093], [6.983, 1.047, 17.325], [2.452, 6.388, 12.359], [9.455, 4.479, 22.485], [0.288, 4.291, 16.525], [5.852, 2.354, 16.124], [3.093, 0.976, 22.671], [0.016, 2.721, 21.781], [8.075, 4.282, 16.888], [6.931, 9.73, 21.128], [8.463, 4.6, 20.77], [0.556, 8.098, 19.419], [8.236, 9.724, 22.85], [0.015, 6.226, 21.784], [0.015, 9.724, 21.793], [6.04, 7.98, 21.752], [0.728, 4.474, 23.557], [4.033, 4.501, 20.806], [4.054, 0.992, 20.84], [5.496, 10.298, 18.092], [9.019, 4.39, 18.788], [3.513, 7.707, 16.846], [7.565, 2.815, 19.258], [9.453, 7.979, 22.493], [9.058, 8.166, 18.702], [3.095, 4.48, 22.669], [3.047, 7.962, 18.922], [4.488, 0.919, 16.273], [2.503, 9.806, 20.79], [7.982, 4.018, 13.498], [3.874, 4.29, 12.66], [2.496, 0.974, 16.274], [5.052, 9.667, 20.207], [0.728, 0.979, 23.566], [8.589, 1.087, 18.652], [8.296, 8.202, 16.825], [5.355, 3.788, 14.775], [9.812, 6.288, 18.407], [1.767, 2.726, 22.718], [0.726, 7.973, 23.565], [5.226, 8.637, 17.189], [1.64, 9.707, 18.85], [2.325, 9.496, 16.913], [0.462, 4.47, 19.597], [2.394, 2.471, 20.722], [6.977, 6.22, 15.357], [9.287, 4.225, 14.986], [2.473, 3.236, 16.737], [5.998, 3.318, 12.753], [8.137, 7.899, 14.79], [0.233, 10.184, 12.284], [8.583, 9.972, 14.57], [3.883, 5.442, 10.328], [6.935, 1.644, 14.503], [4.609, 6.058, 16.459], [4.713, 6.232, 14.084], [7.234, 6.008, 18.984], [9.883, 6.44, 15.095], [9.468, 2.027, 14.91]]}, "structure_after_r2SCAN": {"cell_angstrom": [10.5, 10.5, 29.0], "elements": "O O Si O Si Si Si O O O O Si O O O O O O O Si O Si O Si O Si Si O O Si O Si O O O O O Si O O Si O Si Si O O Si O O O O Si Si O O O Si O Si O O O O O O O O Si O Si Si O O O O O Hf O O Hf Hf Hf O O Hf O O O O O Hf O O Hf Hf Hf Hf O O O O O Hf O Hf O O O Hf O O O O O O O Hf Hf Hf Hf Hf O Hf Hf O O O O O O Hf O O Hf O O O Hf O O Hf O O O O Pa O Pa Pa O O O O O Pa O O O", "tags": "10101110010010010110101010010010010000111011101000000100111001110110001011212111111121122221121212111121122121122222111111212111111121111221111111111111111111", "positions_angstrom": [[3.631, 1.119, 10.201], [4.858, 1.587, 7.902], [4.758, 6.57, 9.747], [4.294, 5.002, 6.98], [0.317, 3.552, 11.676], [1.836, 4.476, 16.207], [1.5, 9.806, 13.151], [9.667, 4.363, 6.385], [8.791, 8.791, 8.528], [1.721, 3.984, 11.02], [9.619, 6.216, 8.048], [8.195, 3.984, 7.006], [1.197, 8.325, 13.752], [8.882, 0.385, 5.434], [7.023, 5.058, 6.649], [9.618, 3.933, 10.716], [2.601, 3.229, 6.169], [3.582, 7.577, 14.739], [6.938, 3.42, 10.81], [2.325, 1.642, 6.27], [7.634, 8.344, 11.31], [7.65, 1.052, 6.279], [2.833, 10.0, 12.211], [9.894, 7.629, 8.784], [4.632, 1.516, 12.553], [5.708, 5.776, 7.237], [1.197, 8.036, 6.509], [6.149, 8.057, 13.424], [0.794, 8.129, 8.106], [0.125, 5.529, 6.954], [5.366, 9.847, 11.427], [8.999, 10.402, 8.534], [2.305, 1.253, 7.873], [5.444, 3.475, 17.449], [0.942, 1.291, 5.527], [7.701, 0.554, 7.831], [5.988, 5.991, 8.825], [3.509, 1.893, 8.78], [8.478, 0.938, 12.5], [5.223, 7.319, 11.086], [2.938, 4.919, 11.502], [0.524, 9.231, 5.656], [6.092, 8.461, 11.835], [4.074, 0.354, 11.589], [2.092, 5.126, 14.762], [8.339, 3.732, 8.602], [8.309, 0.842, 14.134], [3.242, 3.494, 8.789], [4.696, 9.592, 7.346], [5.389, 7.23, 6.576], [7.774, 2.646, 6.226], [4.857, 0.524, 6.644], [4.173, 8.086, 7.253], [7.983, 5.832, 10.549], [3.883, 7.493, 8.747], [3.593, 0.827, 5.661], [8.158, 4.253, 10.14], [9.784, 2.3, 18.421], [8.696, 7.098, 11.26], [1.544, 5.079, 7.614], [6.196, 0.616, 5.746], [0.297, 1.951, 11.782], [1.279, 0.898, 17.857], [10.012, 7.455, 10.375], [0.556, 6.672, 5.888], [9.299, 0.429, 10.051], [9.297, 6.909, 12.754], [10.387, 0.167, 6.014], [2.803, 8.039, 6.392], [2.924, 4.26, 7.384], [9.799, 0.691, 11.57], [10.269, 0.291, 7.624], [4.728, 2.488, 20.278], [8.244, 0.659, 20.639], [5.826, 4.228, 21.646], [6.117, 5.378, 12.835], [1.551, 5.974, 22.622], [2.289, 6.075, 20.795], [0.17, 4.344, 13.1], [1.172, 5.992, 19.034], [6.239, 5.207, 17.137], [0.835, 6.402, 13.587], [9.816, 9.834, 18.456], [8.218, 7.712, 20.602], [9.236, 0.726, 22.4], [3.561, 0.404, 18.714], [2.73, 4.27, 19.014], [5.824, 0.728, 21.653], [8.022, 2.476, 22.747], [2.88, 7.726, 22.584], [6.714, 5.98, 21.027], [1.675, 0.353, 14.403], [1.928, 5.872, 17.138], [1.551, 9.472, 22.626], [3.798, 7.705, 20.737], [6.714, 2.477, 21.028], [1.408, 2.737, 18.746], [8.02, 5.97, 22.743], [4.747, 5.994, 20.212], [7.135, 9.517, 18.999], [6.83, 0.828, 17.228], [2.379, 6.211, 12.312], [9.238, 4.226, 22.388], [0.279, 4.016, 16.52], [5.726, 2.148, 16.051], [2.876, 0.724, 22.574], [-0.201, 2.468, 21.684], [7.969, 4.076, 16.782], [6.714, 9.478, 21.031], [8.248, 4.364, 20.679], [0.41, 7.87, 19.307], [8.019, 9.472, 22.753], [-0.202, 5.973, 21.687], [-0.202, 9.472, 21.696], [5.823, 7.728, 21.654], [0.511, 4.221, 23.46], [3.823, 4.257, 20.709], [3.831, 0.736, 20.75], [5.313, 10.083, 17.998], [8.851, 4.149, 18.726], [3.363, 7.485, 16.748], [7.376, 2.572, 19.177], [9.236, 7.726, 22.396], [8.929, 7.945, 18.646], [2.878, 4.228, 22.572], [2.88, 7.729, 18.825], [4.38, 0.695, 16.221], [2.294, 9.554, 20.705], [7.996, 3.759, 13.507], [3.942, 4.193, 12.534], [2.382, 0.753, 16.184], [4.851, 9.427, 20.113], [0.51, 0.726, 23.469], [8.412, 0.844, 18.573], [8.279, 8.01, 16.754], [5.336, 3.657, 14.71], [9.646, 6.045, 18.346], [1.55, 2.473, 22.62], [0.509, 7.72, 23.468], [5.07, 8.406, 17.16], [1.492, 9.508, 18.73], [2.189, 9.268, 16.799], [0.282, 4.228, 19.536], [2.163, 2.204, 20.613], [6.834, 6.145, 15.317], [9.295, 3.957, 14.97], [2.467, 2.986, 16.613], [6.0, 3.151, 12.714], [8.137, 7.686, 14.738], [0.184, 10.001, 12.196], [8.426, 9.773, 14.542], [3.782, 5.414, 10.233], [6.828, 1.468, 14.419], [4.486, 5.839, 16.365], [4.711, 6.057, 14.025], [7.041, 5.777, 18.89], [9.826, 6.182, 15.051], [9.371, 1.771, 14.942]]}, "run_times": ["melt and quench of 2 cells with the learned potential PET-MAD, 64 runs (158 atoms): 2,570 to 5,644 s each on 4 vCPUs (AMD EPYC, Intel Xeon).", "r²SCAN relaxation, 128 runs (158 atoms): 248 to 4,506 s each on 16 vCPUs (AMD EPYC, Intel Xeon).", "HSE06 single point, 4 runs (158 atoms): 393 to 903 s each on 16 vCPUs (AMD EPYC, Intel Xeon)."]}